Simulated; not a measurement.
{"formula": "HgGeSe", "space_group": "C2/m", "property": "Seebeck coefficient against doping and temperature", "of": {"carriers": "electrons"}, "method": {"name": "Boltzmann equation at a constant relaxation time, on HSE06's bands with spin–orbit coupling, as our own script fitted them to its levels and r²SCAN's", "program": "The DFT code and BoltzTraP2 26.3.1", "known_error": "In our tests on five undoped semimetals at 300 K, it had the wrong sign in two, and missed the measured coefficients by 8 to 79 μV/K, while it gave another, Fe₂VAl, a false gap of about 1 eV. In later tests with the DFT code on ScAs and WSi₂, whose bands overlap by over 1 eV, it had the right signs, and missed their small coefficients by up to 7 μV/K. Our only test on a doped crystal whose bands overlap by over 0.1 eV in r²SCAN was Cu₃SbSe₄, which is really a semiconductor, and there it missed measured coefficients by up to 370 μV/K. Our checks add no k-points between the lines that a note describes, so a value can occasionally be off by several times what they show, above all where many bands cross near an edge, as in a supercell."}, "notes": ["Each mass is that of one parabolic band with as many electrons and the same conductivity or Seebeck coefficient. Those are of the electrons alone, and count the undoped crystal's own among them.", "The values without an axis are for grains of all orientations side by side. In so low a symmetry the axes are the conductivity's principal ones, which are found anew at each doping and temperature.", "While one sign of carrier conducts, the coefficient depends on how the relaxation time changes with energy, and not on its length. The second set of values has scattering in proportion to the density of states, which in doped crystals missed measurements by more, nearly always falling short, and sometimes had the wrong sign. Among undoped semimetals it had the measured sign in CoSi, NbP, NbAs, TaAs and ScAs, but on r²SCAN's bands not in Fe₂VAl.", "Doping only moves the Fermi level in the static crystal's bands, which is crude at 10²¹ per cm³. Phonon drag and polarons are left out, and whether the crystal can be so doped or so heated isn't calculated."], "caution": "Some of these results are doubtful; see the notes after them.", "structure": {"cell": {"a": 17.924, "b": 3.582, "c": 5.022, "beta": 87.39}, "sites": [["Hg", "4i", 0.0407, 0, 0.2373], ["Ge", "4i", 0.3288, 0, 0.6037], ["Se", "4i", 0.1851, 0, 0.7471]], "relaxed_in": "r²SCAN+rVV10", "starting_structure": "a calculated one from the Alexandria database"}, "values": {"net_doping_per_cm3": [1e+18, 1e+19, 1e+20, 1e+21], "seebeck_coefficient_microvolt_per_K": {"300 K": [-18, -18, -19, -18], "600 K": [-30, -30, -32, -35], "900 K": [-37, -38, -41, -50]}, "seebeck_coefficient_with_scattering_by_density_of_states_microvolt_per_K": {"300 K": [22, 21, 11, -4], "600 K": [32, 31, 27, -7], "900 K": [34, 33, 31, -2]}, "seebeck_coefficient_by_axis_microvolt_per_K": {"best conducting": {"300 K": [-19, -19, -19, -19], "600 K": [-34, -34, -36, -37], "900 K": [-46, -46, -49, -52]}, "second": {"300 K": [-3, -3, -4, -26], "600 K": [-2, -2, -4, -49], "900 K": [1, 1, -1, -69]}, "third": {"300 K": [-40, -41, -42, -5], "600 K": [-58, -59, -63, -13], "900 K": [-67, -68, -73, -20]}}, "conductivity_over_relaxation_time_1e18_per_ohm_m_s": {"300 K": [74, 74, 78, 120], "600 K": [76, 76, 80, 120], "900 K": [78, 78, 82, 120]}, "conductivity_over_relaxation_time_by_axis_1e18_per_ohm_m_s": {"best conducting": {"300 K": [140, 140, 150, 240], "600 K": [140, 140, 150, 240], "900 K": [140, 150, 150, 230]}, "second": {"300 K": [52, 53, 53, 70], "600 K": [54, 54, 54, 68], "900 K": [57, 57, 57, 67]}, "third": {"300 K": [27, 28, 31, 59], "600 K": [30, 30, 33, 60], "900 K": [33, 33, 36, 62]}}, "undoped_seebeck_coefficient_microvolt_per_K": {"300 K": -18, "600 K": -30, "900 K": -37}, "undoped_seebeck_coefficient_with_scattering_by_density_of_states_microvolt_per_K": {"300 K": 22, "600 K": 32, "900 K": 34}, "undoped_seebeck_coefficient_by_axis_microvolt_per_K": {"best conducting": {"300 K": -19, "600 K": -34, "900 K": -46}, "second": {"300 K": -3, "600 K": -2, "900 K": 1}, "third": {"300 K": -40, "600 K": -58, "900 K": -67}}, "undoped_conductivity_over_relaxation_time_1e18_per_ohm_m_s": {"300 K": 74, "600 K": 75, "900 K": 78}, "undoped_conductivity_over_relaxation_time_by_axis_1e18_per_ohm_m_s": {"best conducting": {"300 K": 140, "600 K": 140, "900 K": 140}, "second": {"300 K": 52, "600 K": 54, "900 K": 57}, "third": {"300 K": 27, "600 K": 30, "900 K": 33}}, "undoped_carriers_of_each_sign_per_cm3": {"300 K": 2.8e+20, "600 K": 3.1e+20, "900 K": 3.4e+20}, "fermi_level_above_the_conduction_band_bottom_eV": {"300 K": [0.23, 0.23, 0.25, 0.42], "600 K": [0.22, 0.22, 0.24, 0.41], "900 K": [0.2, 0.2, 0.23, 0.4]}, "conductivity_mass_in_electron_masses": {"300 K": [0.24, 0.25, 0.26, 0.32], "600 K": [0.26, 0.26, 0.27, 0.33], "900 K": [0.28, 0.28, 0.29, 0.34]}, "seebeck_mass_in_electron_masses": {"300 K": [0.9, 0.9, 0.95, 1.1], "600 K": [0.91, 0.91, 0.95, 1.1], "900 K": [0.95, 0.95, 0.97, 1.1]}, "highest_power_factor_over_relaxation_time_1e10_W_per_m_K2_s": {"300 K": 4.2, "600 K": 15, "900 K": 30}, "doping_at_that_power_factor_per_cm3": {"300 K": 8e+20, "600 K": 1e+21, "900 K": 1e+21}, "seebeck_coefficient_at_that_power_factor_microvolt_per_K": {"300 K": -19, "600 K": -35, "900 K": -50}, "overlap_of_these_bands_eV": 0.72}, "ground_state": {"method": "r²SCAN+rVV10", "program": "dft", "energy_above_hull_meV_per_atom": 131, "magnetic_order": "none"}, "notes_on_the_results": {"notes": ["The bands are r²SCAN's, corrected by a fit to HSE06's own levels at 45 k-points. Near the edges the fit misses a point that is left out of it by about 3 meV, on average.", "The bands have an overlap of 0.72 eV. A narrow gap or an overlap can change much with the method, and these results with it. HSE06 was made self-consistent on a thin k-mesh, which can widen a narrow gap by about 0.05 eV.", "Within 0.3 eV of their bottom, the conduction bands have minima at a point near k = (0.19, 0, 0.28) (2 valleys), at a point near k = (0.01, 0.51, 0) (2 valleys, 0.18 eV higher) and at a point near k = (0, 0.37, 0) (2 valleys, 0.29 eV higher). Here k is in the reciprocal axes of the conventional cell. Valleys with a barrier of under 15 meV between them count as one. Where two bands cross, the interpolation can make the crossing look like a valley.", "The sums count the calculated bands' states within 1.2 eV of the band edges, with BoltzTraP2's limit on the Fermi function's argument (fd._FD_XMAX) set to 60. For the second set, our script finds the mean squared velocity at each energy in bins of 0.005 meV, on up to eight randomly shifted k-meshes.", "BoltzTraP2 interpolated the bands from 2,417 k-points that symmetry leaves distinct, and misses further points near the edges by about 1 meV. The crystal's lattice planes lie up to 9.0 Å apart, so each k-point near a band edge was put on a line of 16 across the zone, at right angles to those planes. As a check, the sums were repeated with lines of half as many, and with a Fourier series that is smoother from one line to the next, and on a coarser mesh of the interpolated bands, each time with other random shifts. That changes the given tables of Seebeck coefficients and conductivities by 1% or less, with a coefficient's size taken as at least 86 μV/K and at most 500.", "If the real crystal has a gap, even HSE06 may leave it too narrow or closed, since the structure was relaxed without one, which can move the bonds that set it.", "The undoped crystal's own electrons and holes change the coefficient by 10 μV/K or more up to 10²¹ per cm³ at 300 K, up to 10²¹ at 600 K and up to 10²¹ at 900 K, and the second set's often at heavier doping and lower temperature too. Those values hang on the overlap, and on giving electrons and holes the same relaxation time.", "The undoped values hang on the overlap, and the coefficient above all on the assumption that electrons and holes have the same relaxation time. At 300, 600 and 900 K the two sets disagree even in its sign, so the bands alone don't settle it.", "The highest power factor is sought among the dopings of 10¹⁷ to 10²¹ per cm³ that give the coefficient the carriers' own sign, and leave the Fermi level within 0.5 eV of the overlap. At 600 and 900 K it is still rising at one of those limits. At 300, 600 and 900 K its coefficient is under 100 μV/K in size, so the carriers' own conduction of heat would leave a poor thermoelectric.", "The remaining notes are on the crystal's structure and ground state.", "The crystal's relaxation moved far from the starting structure.", "The crystal's strongest bonds, judged by their lengths, formed chains before its relaxation, and now form a three-dimensional network.", "Another structure of this formula, one from Alexandria in space group P2_1/m, lies 59 meV per atom below the crystal."]}, "run_times": {"this_property": ["r²SCAN single point, 2 runs (6 atoms): 5 s (60 k-points) and 44 s (560 k-points) on 4 vCPUs.", "r²SCAN single point with band energies, 2 runs (6 atoms, 288 k-points): 20 s (bands at 404 k-points) and 35 s (bands at 1,263 k-points) on 16 vCPUs (Intel Xeon).", "r²SCAN single point with band energies, 2 runs (6 atoms, 288 k-points): 17 s (bands at 15 k-points) and 28 s (bands at 24 k-points) on 4 vCPUs (Intel Xeon).", "r²SCAN+SOC single point with band energies, 9 runs (6 atoms, 336 k-points): from 12 s (bands at 25 k-points) to 42 s (bands at 102 k-points) on 16 vCPUs, summing to 4.8 min.", "Gaussian-process model of a hybrid's correction to the bands, 3 runs: 1 s each on 4 vCPUs (AMD EPYC), summing to 3 s.", "HSE06+SOC single point with band energies, 2 runs (6 atoms, 25 k-points, light settings): 30 s (bands at 20 k-points) and 75 s (bands at 16 k-points) on 16 vCPUs.", "r²SCAN+SOC single point with band energies, 13 runs (6 atoms, 336 k-points): from 31 s to 1.7 min (both of those: bands at 139 k-points) on 16 vCPUs (Intel Xeon), summing to 13 min.", "BoltzTraP2, band interpolation and Boltzmann transport, 4 runs (6 atoms, 5 bands): from 35 s (2,031 irreducible k-points) to 52 s (2,417 irreducible k-points) on 4 vCPUs (AMD EPYC), summing to 3.1 min.", "BoltzTraP2, band interpolation and search for valleys (6 atoms, 5 bands, 617 irreducible k-points): 6 s on 4 vCPUs (AMD EPYC).", "Together these used 5.8 vCPU-hours."]}}